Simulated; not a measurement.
{"formula": "SnS2", "space_group": "P-3m1", "property": "point defect", "of": {"defect": "Ga on Sn's site"}, "method": {"name": "r²SCAN+rVV10 supercell at one k-point, searched from several starting structures in PBEsol, corrected for its size, and set against HSE06's band edges", "program": "VASP 6.6.1, with our DFT code for the band edges and the permittivity, and pydefect 0.10.1 for the correction", "known_error": "Twenty-four acceptors' levels were 0.26 eV from measured ones on average, and mostly too deep, and localised holes were up to 0.8 eV too deep; formation energies were 0.5 eV off for Schottky and Frenkel pairs, nearly all in halides, and a like calculation of neutral oxygen vacancies was 0.8 eV off."}, "notes": ["Charges from +1 to −1 were calculated, in a supercell of 54 atoms whose images lie 11.0 Å apart. There, at one mean-value k-point, away from Γ, VASP relaxed eight defect structures with PBEsol, and then, with r²SCAN+rVV10, the best at each charge that the defect held. A relaxation stops, often at its first step in the second functional, once it is predicted to gain under 4 meV more in the first or 8 meV in the second, and that gain is counted. One that runs out of steps may have up to 50 meV left. The size correction (after Kumagai and Oba) uses a static permittivity of 5.6 to 17.0 by axis.", "The remaining notes are on the crystal's structure and ground state.", "The gap in r²SCAN+rVV10 is typically 20 to 30% too narrow, by our tests."], "caution": "Some of these results are doubtful; see the notes after them.", "values": {"host_band_gap_eV": 2.32, "stable_charges": [1, 0, -1], "transition_levels": [{"charges": "+1/0", "above_valence_band_eV": null, "below_conduction_band_eV": null}, {"charges": "0/-1", "above_valence_band_eV": 0.79, "below_conduction_band_eV": 1.52, "kind": "hole localised at the defect"}], "formation_energy_with_fermi_level_at_valence_band_top_eV": {"+1": 1.08, "0": 1.42, "-1": 2.21}, "formation_energy_with_fermi_level_in_mid_gap_eV": 1.05, "growth_for_these_energies": {"favours_the_defect": "most", "chemical_potentials_from_elements_at_0_K_eV": {"Ga": -2.04, "Sn": -1.56}, "in_equilibrium_with": ["elemental S", "solid Ga₂S₃ from the Materials Project"]}, "unpaired_electrons": {"+1": 0, "0": 1, "-1": 0}, "capture_of_a_carrier": {"charge_before": 0, "captures": "electron", "zero_phonon_line_eV": 1.53, "relaxation_energy_eV": 0.53, "mean_phonon_energy_meV": 24, "huang_rhys_factor": 21.8, "classical_barrier_to_nonradiative_capture_eV": 0.47, "emission_peak_if_radiative_eV": 0.99, "emission_width_at_300_K_eV": 0.4}}, "structure": {"cell": {"a": 3.661, "c": 5.965}, "sites": [["Sn", "1a", 0, 0, 0], ["S", "2d", "1/3", "2/3", 0.2455]], "relaxed_in": "r²SCAN+rVV10", "starting_structure": "a measured one from the Crystallography Open Database"}, "ground_state": {"method": "r²SCAN+rVV10", "program": "our DFT code", "energy_above_hull_meV_per_atom": 0, "magnetic_order": "none"}, "notes_on_the_results": {"notes": ["Aligned by the mean electrostatic potential, HSE06's valence-band top lies 0.39 eV below r²SCAN+rVV10's, and its conduction-band bottom 0.19 eV above r²SCAN+rVV10's, whose gap is 1.74 eV with the supercell's settings. These values leave out spin–orbit coupling, which hardly changes the ground state's gap. Unless it is said below, a deep level stays put while those edges move, so its depth changes by that edge's shift.", "The level (+1/0) isn't settled, since if the localised hole comes out too deep, it comes out too near the valence band. The crossing (+1/−1) doesn't depend on that, and lies 0.57 eV above the valence-band top. At the level (0/−1) the hole is localised on a single S (one with 1 Ga and 2 Sn neighbours). Its energy is taken from the orbital that it empties, in the distorted cell with that orbital filled, since r²SCAN would spread it out, and moves with the valence-band top from r²SCAN to HSE06.", "At a charge of −1, it has 6 S at 2.49 to 2.52 Å, where Sn had 6 S at 2.57 Å. At a charge of +1, it has 6 S at 2.30 to 2.54 Å, where Sn had 6 S at 2.57 Å, and lies 0.5 Å off the site, and 2 S atoms have moved 0.7 Å towards the defect's site. At a charge of 0 the defect has the localised hole. 64% of its orbital is on one S. The S's bond to Ga, of 2.52 Å, lengthens by 0.69 Å, and its 2 bonds to Sn, of 2.54 Å, lengthen by 0.03 Å. The S moves 0.42 Å relative to those neighbours.", "At a charge of 0 the defect can capture an electron from the conduction-band bottom, which frees 1.53 eV. The atoms then move, by 4.1 amu^½ Å in mass-weighted distance, and give 0.53 eV to phonons, so the emission peaks at 0.99 eV. Of that relaxation, 0.14 eV is the correction for the cell's size, mostly for the ions' polarisation beyond it. The motion and its forces are only those within the cell. By the forces that set off that motion, the phonons' mean energy is 24 meV, and so the Huang–Rhys factor is 22. That makes the band 0.27 eV wide at half its height in the cold, and 0.40 eV at 300 K. The two states' parabolas cross 0.47 eV up, which is the classical barrier to capture without light. Any error in HSE06's gap passes into these energies. Stiff modes rule the phonons' mean energy, so the Huang–Rhys factor is a lower bound. In our tests in GaN, this method's emission peaks were 0.15 to 0.9 eV too low.", "These numbers aren't settled, and are only for information. Counted from the valence-band top, the runs put the level (+1/0) at 0.34 eV.", "With the Fermi level less than 0.11 eV below the conduction-band bottom its energy is below zero, so it would form until it had pushed the Fermi level back.", "The charge 0 is stable by only 0.23 eV, which is within this method's error, so it may not be stable at all. This Ga has no valence electron left to give once the defect's charge is −1, so at +1 the further holes are on the host's atoms, some of which may have formed a new bond. Only the nearest neighbours are listed, so longer bonds may be left out."]}, "run_times": {"this_property": ["Our DFT code, r²SCAN single point, 2 runs (3 atoms): 3 s (196 k-points) and 4 s (700 k-points) on 4 vCPUs.", "Our DFT code, r²SCAN single point with band energies, 4 runs (3 atoms): from 3 s (196 k-points, bands at 32 k-points) to 7 s (288 k-points, bands at 4 k-points) on 4 vCPUs, summing to 18 s.", "Our DFT code, HSE06 single point with band energies (3 atoms, 196 k-points, bands at 3 k-points): 13 s on 16 vCPUs (AMD EPYC).", "Our DFT code, r²SCAN DFPT Γ-point phonons, permittivity and Born charges with their ground state (3 atoms, 243 k-points, further k-points of its own for the field's response): 20 s on 4 vCPUs (AMD EPYC).", "pydefect, finite-size charge corrections, 14 runs: 2 to 4 s each on 4 vCPUs, summing to 37 s.", "Its runs, timed or not, include those on the perfect crystal, and any on an element, but not those behind its hull of competing phases."]}}